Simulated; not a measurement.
{"formula": "Ba2VN3", "space_group": "Cmce", "property": "vacancy", "of": {"defect": "Ba vacancy", "site": ["Ba", "8f", 0, 0.0558, 0.1456], "charge": 0}, "method": {"name": "r²SCAN supercell, relaxed in a fixed cell", "program": "dft", "known_error": "In 25 pure metals the vacancy's energy was 0.3 eV from the measured one on average and up to 1.1 eV off, and five vacancies other than O's in compounds with a gap were 0.2 to 1.1 eV too low; no alloy or metallic compound was checked, and of magnetic compounds only two oxides, whose O vacancies were 0.3 and 0.9 eV too high."}, "notes": ["It is in a supercell of 72 atoms that repeats every 10.6 Å.", "In the compound the chemical potential of Ba is at most its element's, and wherever it is lower, the vacancy costs less by as much.", "Only the neutral defect was calculated, though in a crystal with a gap a charged one may cost less.", "An element's sites are numbered in the order in which the structure lists them.", "The remaining notes are on the crystal's structure and ground state.", "The gap in r²SCAN is typically 20 to 30% too narrow, by our tests."], "caution": "Some of these results are doubtful; see the notes after them.", "values": {"formation_energy_with_its_atom_put_in_its_element_eV": 5.11, "the_same_with_no_atom_moved_eV": 6.32, "element_as": "bcc Ba (space group Im-3m)", "change_of_net_moment_muB": null}, "structure": {"cell": {"a": 5.885, "b": 11.576, "c": 12.998}, "sites": [["Ba", "8f", 0, 0.0558, 0.1456], ["Ba", "8f", 0, 0.1411, 0.5775], ["V", "8f", 0, 0.245, 0.3321], ["N", "8e", 0.25, 0.277, 0.25], ["N", "8f", 0, 0.0961, 0.3658], ["N", "8f", 0, 0.1665, 0.9426]], "relaxed_in": "r²SCAN", "starting_structure": "a calculated one from the Materials Project"}, "ground_state": {"method": "r²SCAN", "program": "dft", "energy_above_hull_meV_per_atom": 0, "magnetic_order": "none"}, "notes_on_the_results": {"notes": ["Of the sites that DFT relaxed, the cheapest is Ba1.", "Relaxing moves the nearest atoms: 7 N by between 0.07 Å inwards and 0.32 Å outwards; 1 V by 0.08 Å inwards.", "It has no moment. A state with 1.7 μB lies 0.10 eV lower in this cell. It was set aside, since it lies higher once each has its estimated correction for band filling. That estimate is rough for such a vacancy, so its moment is unsure. The crystal's gap in r²SCAN is 1.78 eV, and the vacancy leaves 2.0 holes in the valence band or near it. Electrons or holes crowd the band of so small a cell, and an estimate of that, 0.24 eV, has been taken off the energy. Even so, the vacancy's energy can lie 0.5 eV from a lone one's.", "Many real oxides, nitrides and halides trap a hole on one or two anions beside a cation's vacancy, and a functional without exact exchange tends to spread it. So such a vacancy's empty levels may lie much deeper in the gap, and nothing here shows that it is a shallow acceptor.", "A learned potential (PET-OMat) gave DFT its first guesses, and found no other low minimum by pushing the atoms around this vacancy. From the undistorted crystal, DFT reached the same energy. Eight further starting structures for DFT had a new bond between two of the vacancy's anions. Those gave no clearly lower form. Also relaxed: Ba2 from its first guess, 0.83 eV higher (its largest move is Ba's 0.42 Å); Ba1 from a starting structure with bonded anions, 1.03 eV higher (its largest move is N's 1.23 Å and its shortest new contact is N–N at 1.35 Å); Ba1 from a starting structure with bonded anions, 1.12 eV higher (its largest move is N's 1.16 Å and its shortest new contact is N–N at 1.41 Å); Ba1 from a starting structure with bonded anions, 1.37 eV higher; Ba2 from a starting structure with bonded anions, 1.44 eV higher; Ba2 from a starting structure with bonded anions, 1.90 eV higher; Ba2 from a starting structure with bonded anions, 2.23 eV higher; Ba2 from a starting structure with bonded anions, 3.08 eV higher.", "The remaining notes are on the crystal's structure and ground state.", "Learned potentials relaxed some other structures of this formula and put them higher, and DFT didn't calculate them, so one may still be lower."]}, "run_times": {"this_property": ["The learned potential PET-OMat, relaxations of a supercell with a vacancy (71 atoms, 2 defect positions): 87 s on 16 vCPUs (AMD EPYC).", "r²SCAN relaxation in a fixed cell, 20 runs (8 k-points): from 31 s (71 atoms, 5 steps) to 3.1 min (71 atoms, spin-polarised, 13 steps) on 16 vCPUs (AMD EPYC), summing to 23 min.", "r²SCAN single point, 31 runs (71 atoms): from 24 s (8 k-points) to 77 s (8 k-points, spin-polarised) on 16 vCPUs (AMD EPYC), summing to 25 min.", "r²SCAN single point, 2 runs (24 atoms): 14 s (24 k-points) and 16 s (48 k-points) on 4 vCPUs (Intel Xeon 6975P-C).", "Together these used 13 vCPU-hours.", "Its runs, timed or not, include those on the perfect crystal, but not any shared ones behind its element's energy."]}}